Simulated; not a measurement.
{"formula": "RbKMoSe4", "space_group": "P2_1/m", "property": "Bader charges", "method": {"name": "r²SCAN+rVV10, with Bader's analysis of the density", "program": "our DFT code", "known_error": "In our tests on over 100 crystals, our DFT code's and VASP's mean charges of an element differed by 0.01 e in the median, and by about 0.3 e at most, in perchlorates, where our DFT code's match a calculation with all the electrons."}, "notes": ["Sites are numbered by element in the order of the structure's list, and are given only where an element's atoms differ by 0.05 e or more.", "A Bader charge is not an oxidation state: in a salt it's usually smaller, and in an alloy it also counts how the atoms share the space.", "Our own script averages the atoms' charges, and gives any maximum of the density on a bond between two like atoms of a non-metal or metalloid to those atoms.", "The remaining notes are on the crystal's structure and ground state.", "The gap in r²SCAN+rVV10 is typically 20 to 30% too narrow, by our tests."], "structure": {"cell": {"a": 6.685, "b": 7.115, "c": 9.932, "beta": 110.65}, "sites": [["Rb", "2e", 0.1427, 0.25, 0.3913], ["K", "2e", 0.2973, 0.25, 0.9835], ["Mo", "2e", 0.6657, 0.25, 0.7762], ["Se", "2e", 0.8293, 0.25, 0.0261], ["Se", "2e", 0.9154, 0.25, 0.6634], ["Se", "4f", 0.4474, 0.5097, 0.7054]], "relaxed_in": "r²SCAN+rVV10", "starting_structure": "a calculated one from the Alexandria database"}, "values": {"mean_charges_e": {"Rb": 0.83, "K": 0.82, "Mo": 1.31, "Se": -0.74}, "charges_of_unlike_sites_e": {"Se1": -0.82, "Se2": -0.75, "Se3": -0.7}, "mean_basin_volumes_Å3": {"Rb": 28.4, "K": 21.3, "Mo": 16.3, "Se": 38.7}}, "ground_state": {"method": "r²SCAN+rVV10", "program": "our DFT code", "energy_above_hull_meV_per_atom": 4, "magnetic_order": "none"}, "run_times": {"this_property": ["Our DFT code, r²SCAN+rVV10 single point with Bader charges (14 atoms, 90 k-points): 28 s on 16 vCPUs (Intel Xeon)."]}}